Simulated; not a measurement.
{"formula": "C15H13F", "space_group": "Cc", "property": "relaxed structure and formation energy", "method": {"name": "r²SCAN+rVV10", "program": "dft", "known_error": "On molecular and organic crystals with hydrogen in our tests, none with a Hubbard U, it put 14 formation energies 0.1 eV per atom below their measured enthalpies, and made volumes 5% too small, on average. Its competing phases and elements may have used any of our builds. Put on one zero, their energies agreed within 0.13 meV per atom in nine of ten, but about one magnetic run in fifty ended in another state."}, "notes": ["The hull is built from a list of measured and predicted phases of these elements, in the same method. Most of those were relaxed by a learned potential and then loosely by DFT, which in a few left the potential's cell as it was.", "The formation energy leaves out zero-point energy, which matters with so much hydrogen.", "The cohesive energy is relative to free atoms, and not to free molecules.", "An organic compound can lie far above the hull and still keep, since its bonds change only over high barriers.", "The groups are judged by their atoms' distances, and leave out bonds to metals.", "A label such as C1 counts that element's sites, in the structure's order.", "The formation energy is relative to graphite, H₂ molecules and F₂ molecules.", "Our list of phases has no other structure of this formula, so none was compared.", "In a crystal of molecules, the gap in r²SCAN+rVV10 was typically 35 to 45% narrower than by G₀W₀ in our tests."], "structure": {"cell": {"a": 7.68, "b": 17.236, "c": 8.01, "beta": 92.86}, "sites": [["C", "4a", 0, 0.0322, 0], ["C", "4a", 0.0069, 0.2703, 0.5576], ["C", "4a", 0.0523, 0.0901, 0.1128], ["C", "4a", 0.1819, 0.2661, 0.5575], ["C", "4a", 0.2371, 0.1378, 0.7001], ["C", "4a", 0.2416, 0.3942, 0.4235], ["C", "4a", 0.2718, 0.1904, 0.5732], ["C", "4a", 0.291, 0.3361, 0.5386], ["C", "4a", 0.3241, 0.0671, 0.7116], ["C", "4a", 0.3456, 0.4591, 0.4036], ["C", "4a", 0.3718, 0.291, 0.0524], ["C", "4a", 0.3987, 0.1708, 0.4608], ["C", "4a", 0.4499, 0.3443, 0.6307], ["C", "4a", 0.4456, 0.0472, 0.596], ["C", "4a", 0.4832, 0.0997, 0.4706], ["H", "4a", 0.0118, 0.5084, 0.1038], ["H", "4a", 0.0791, 0.4145, 0.8805], ["H", "4a", 0.0804, 0.0188, 0.4859], ["H", "4a", 0.1743, 0.0848, 0.1859], ["H", "4a", 0.1223, 0.3877, 0.3472], ["H", "4a", 0.1433, 0.1525, 0.792], ["H", "4a", 0.2793, 0.2795, 0.9469], ["H", "4a", 0.2969, 0.2904, 0.1651], ["H", "4a", 0.2977, 0.028, 0.813], ["H", "4a", 0.3077, 0.5024, 0.3105], ["H", "4a", 0.4306, 0.212, 0.3648], ["H", "4a", 0.4273, 0.3485, 0.0385], ["H", "4a", 0.4933, 0.2989, 0.717], ["F", "4a", 0.4316, 0.1583, 0.058]], "relaxed_in": "r²SCAN+rVV10", "before_relaxation": {"source": "a measured one from the Crystallography Open Database", "space_group": "Cc", "cell": {"a": 7.743, "b": 17.269, "c": 8.395, "beta": 91.18}, "sites": [["C", "4a", 0, 0.0338, 0], ["C", "4a", 0.007, 0.2686, 0.5505], ["C", "4a", 0.0452, 0.0917, 0.1087], ["C", "4a", 0.1784, 0.265, 0.5496], ["C", "4a", 0.2423, 0.1396, 0.6931], ["C", "4a", 0.2467, 0.3933, 0.4222], ["C", "4a", 0.2693, 0.1888, 0.5645], ["C", "4a", 0.2891, 0.3352, 0.5327], ["C", "4a", 0.3307, 0.0699, 0.7059], ["C", "4a", 0.352, 0.4577, 0.406], ["C", "4a", 0.3737, 0.293, 0.0502], ["C", "4a", 0.3892, 0.1674, 0.4516], ["C", "4a", 0.4412, 0.3431, 0.6235], ["C", "4a", 0.4471, 0.0482, 0.591], ["C", "4a", 0.4763, 0.0972, 0.4634], ["H", "4a", 0.0062, 0.5, 0.1013], ["H", "4a", 0.0592, 0.4183, 0.8813], ["H", "4a", 0.0752, 0.0115, 0.4953], ["H", "4a", 0.1502, 0.0873, 0.1743], ["H", "4a", 0.1502, 0.3862, 0.3593], ["H", "4a", 0.1652, 0.1541, 0.7753], ["H", "4a", 0.2909, 0.2845, 0.9595], ["H", "4a", 0.3105, 0.2914, 0.1523], ["H", "4a", 0.3122, 0.0366, 0.7983], ["H", "4a", 0.3222, 0.4968, 0.3343], ["H", "4a", 0.4102, 0.2031, 0.3583], ["H", "4a", 0.4303, 0.3444, 0.0383], ["H", "4a", 0.4722, 0.303, 0.6993], ["F", "4a", 0.4302, 0.1598, 0.0501]]}}, "values": {"formation_energy_eV_per_atom": -0.079, "energy_above_hull_meV_per_atom": 170, "cohesive_energy_eV_per_atom": 5.14, "band_gap_eV": 3.45, "gap_is_direct": false, "least_direct_gap_eV": 3.48, "density_g_per_cm3": 1.33, "volume_Å3_per_atom": 9.13, "magnetic_order": "none", "covalent_groups_of_non_metals_per_formula_unit": {"C15H13F": 1}, "dimensions_of_bonding": 0, "is_polar": true, "nearest_neighbours_Å": {"C–H": 1.08, "C–C": 1.35, "C–F": 1.36}, "neighbours": {"C1, C3, C5, C6, C9, C10, C12, C13, C14 and C15": "1 H at 1.08 to 1.09 Å and 2 C at 1.39 to 1.40 Å (C–C–C 119 to 121°)", "C2": "2 C at 1.35 and 1.48 Å and 1 F at 1.36 Å", "C4, C7 and C8": "3 C at 1.35 to 1.48 Å", "C11": "3 H (2 at 1.09 and 1 at 1.10 Å) and 1 C at 1.48 Å", "H1, H2, H3, H4, H5, H6, H7, H8, H9, H10, H11, H12 and H13": "1 C at 1.08 to 1.10 Å", "F": "1 C at 1.36 Å"}, "lowest_mixture_of_other_formulas": [{"formula": "CH4", "space_group": "I-43m", "share_of_atoms": 0.517, "formation_energy_eV_per_atom": -0.258, "structure_is_from": "the Materials Project"}, {"formula": "C", "share_of_atoms": 0.414}, {"formula": "HF", "space_group": "Cmc2_1", "share_of_atoms": 0.069, "formation_energy_eV_per_atom": -1.678, "structure_is_from": "our own calculations"}], "energy_above_that_mixture_meV_per_atom": 170}, "measured": ["Measured at 120 K: a = 7.743 Å, b = 17.269 Å, c = 8.395 Å and β = 91.18° (Chem.Commun., 2016; COD 7118176). The relaxed volume is 5.6% smaller. In the measured cell, the relaxed fractional coordinates put every atom but H within 0.10 Å of its measured place, and every H within 0.29 Å. A measured place of H is often rough, above all where it was found with X-rays, which hardly see H and put it too near the atom that it is bonded to."], "notes_on_the_results": {"notes": ["DFT reaches this structure both by itself and after a learned potential has taken the relaxation's first steps. No distortion of lower symmetry was looked for, except any that an order of spins or orbitals brings, so the crystal may be unstable against one.", "Its volume ends 6% smaller than in the measured structure from which it began. The calculation leaves out thermal and zero-point expansion.", "The strongest bonds, judged by their lengths, form separate C₁₅H₁₃F groups, and the shortest contact between those is H–H at 2.30 Å. Between atoms other than H it is C–F at 3.18 Å.", "No moments survive from a start with parallel spins.", "The band gap is indirect, from a point near k = (0.33, 1, −0.42) to Γ. The least direct gap lies at Γ. Here k is in the reciprocal axes of the conventional cell."]}, "run_times": {"relaxation_and_ground_state": ["The learned potential PET-MAD, first guess at the structure, which DFT may not use (58 atoms): 35 s on 4 vCPUs (AMD EPYC).", "r²SCAN+rVV10 single point, 2 runs (58 atoms, 3×3×3 k-mesh, spin-polarised): 18 to 33 s each on 16 vCPUs.", "r²SCAN+rVV10 relaxation, 4 runs (58 atoms): from 12 s (3×3×3 k-mesh, 2 steps) to 33 s (3×3×3 k-mesh, 12 steps) on 16 vCPUs (AMD EPYC), summing to 97 s.", "r²SCAN+rVV10 single point with band energies, 2 runs (58 atoms, 3×3×3 k-mesh): 17 s (bands at 24 k-points) and 45 s (bands at 65 k-points) on 16 vCPUs (AMD EPYC).", "Together these used 58 vCPU-minutes."]}}